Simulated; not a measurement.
{"formula": "BaPtAs", "space_group": "P2_13", "property": "orbital make-up of the electronic states", "method": {"name": "r²SCAN+rVV10, with Löwdin's projections of the states", "program": "our DFT code", "known_error": "In our tests on 61 crystals, our DFT code and VASP agreed within 0.05 eV on a centre and 1 point on a share nine times in ten, but another choice of orbitals often changes a share by 10 to 60% of itself, and typically moves a centre by 0.1 eV, or by 0.3 for an early metal's d and 0.7 for a metal's p."}, "notes": ["Our DFT code projects the states on free atoms' orbitals, made orthogonal by Löwdin's method, and our own script averages over energy, so counts and shares are approximate.", "A shell's centre is the mean energy of the middle 80% of its filled states, over all its element's atoms, and its marks are the means around their 10% and 90% points. Its count includes its share of the bonds, so a formally empty shell has one too.", "Energies are from the Fermi level, and states are counted down to −12 eV, or −17 for Ba 5p, As 4s and As 4p. A shell may have gaps between its marks, so its centre is a mean and needn't be a level. Weight in a distant band can pull a mark far out, and the centre too.", "Densities of states are of both spins, and are converged to about 5%, except beside narrow peaks and in dips. Those at the Fermi level are averaged over about 0.1 eV, so beside a steep edge they take in its tail.", "The rest of the states lies in shells that aren't named, such as most elements' outer s, or in no orbital, as between the atoms. Most metals' empty p shells aren't projected on, so their neighbours' counts and shares take in part of that weight.", "The empty d shell of Ba is projected on for the shares, and not for the counts.", "The d shell of Ba is wide enough to take in part of the neighbours' states, so its weight at the Fermi level can be too high.", "These states are calculated without spin–orbit coupling, which would split Ba 5p and Pt 5d."], "caution": "The crystal's structure or ground state is in some doubt; see the notes after the results.", "structure": {"cell": {"a": 6.728}, "sites": [["Ba", "4a", 0.1132, 0.1132, 0.1132], ["Pt", "4a", 0.4034, 0.4034, 0.4034], ["As", "4a", 0.8287, 0.8287, 0.8287]], "relaxed_in": "r²SCAN+rVV10", "starting_structure": "a calculated one from the Materials Project"}, "values": {"filled_shells": {"Ba 5p": {"electrons_per_atom": 6.0, "centre_eV": -13.83, "lower_mark_eV": -14.3, "upper_mark_eV": -13.0}, "Pt 5d": {"electrons_per_atom": 9.2, "centre_eV": -3.52, "lower_mark_eV": -5.3, "upper_mark_eV": -2.0}, "As 4s": {"electrons_per_atom": 1.7, "centre_eV": -11.52, "lower_mark_eV": -13.2, "upper_mark_eV": -6.6}, "As 4p": {"electrons_per_atom": 4.1, "centre_eV": -3.65, "lower_mark_eV": -5.9, "upper_mark_eV": -0.8}}, "states_at_the_fermi_level_per_eV_per_atom": 0.29, "mean_states_per_eV_per_atom_in_ranges_from_the_fermi_level": {"−1.5 to 0 eV": 0.41, "−0.3 to 0 eV": 0.54, "0 to 0.3 eV": 0.21, "0 to 1.5 eV": 0.42}, "shares_at_the_fermi_level_percent": {"As 4p": 33, "Ba 5d": 28, "Pt 5d": 28, "As 4s": 2, "the rest": 9}, "states_at_the_fermi_level_per_eV_per_atom_of_its_element": {"Ba 5d": 0.24, "Pt 5d": 0.24, "As 4s": 0.016, "As 4p": 0.29}}, "ground_state": {"method": "r²SCAN+rVV10", "program": "our DFT code", "energy_above_hull_meV_per_atom": 0, "magnetic_order": "none"}, "notes_on_the_results": {"notes": ["Within 1.5 eV of the Fermi level the density of states, per eV and atom and averaged over about 0.1 eV, is highest (0.76) at +0.55 eV. It stays above half of that from +0.28 to +0.68 eV. Within 1.5 eV of the Fermi level it is lowest (0.028) at +0.90 eV.", "The remaining notes are on the crystal's structure and ground state.", "Only estimates put some other structures of this formula higher, so one may still be lower. They rest partly on a stored DFT result in our DFT code's r²SCAN, shifted by a fit to the scale of our DFT code's r²SCAN+rVV10, and partly on a structure that a learned potential relaxed, and DFT didn't."]}, "run_times": {"this_property": ["Our DFT code, r²SCAN+rVV10 single point with density of states, 2 runs (12 atoms, 6×6×6 k-mesh, 10×10×10 k-mesh for the density of states): 29 to 38 s each on 16 vCPUs (AMD EPYC).", "Of these, the runs added for the analysis of the shells (methods run: r²SCAN+rVV10) used 7.7 vCPU-minutes.", "Of these, the runs added for the analysis of the Fermi level (methods run: r²SCAN+rVV10) used 10 vCPU-minutes.", "A calculation may also rest on runs that weren't added for it."]}}